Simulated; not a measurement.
{"formula": "Ca8Mn5Ti3O23", "space_group": "Pmm2", "property": "magnetic ground state among collinear orders", "method": {"name": "r²SCAN+U (U = 1.7 eV on Mn and 1.4 eV on Ti)", "program": "dft", "known_error": "On oxides and halides with a U in our tests, it told rightly whether a magnet has a net moment or is an antiferromagnet in 158 of 184, missed measured ordered moments by 0.3 μB on average, and gave an order to 10 of 11 that really have none. Its competing phases and elements may have used any of our builds. Put on one zero, their energies agreed within 0.13 meV per atom in nine of ten, but about one magnetic run in fifty ended in another state."}, "notes": ["The moments are spins alone, and a site's is that within a sphere whose radius is about 0.4 of its atom's shortest bond.", "A label such as Mn1 counts that element's sites, in the structure's order.", "The polarisation is averaged over about 0.1 eV."], "caution": "Some of these results are doubtful; see the notes after them.", "values": {"magnetic_order": "ferromagnetic", "kind_of_order_is_decided_in_this_method": false, "net_moment_μB_per_formula_unit": 17.0, "magnetisation_T": 0.45, "site_moments_μB": {"Mn1": 2.81, "Mn2": 2.93, "Mn3": 2.7, "Mn4": 3.31, "Mn5": 2.64}, "spin_polarisation_at_fermi_level_percent": 100, "whole_band_gap_of_the_insulating_spin_eV": 2.45, "list_of_orders": [{"order": "parallel spins", "energy_meV_per_magnetic_atom": 0}, {"order": "spins opposed in all of the Mn3–Mn4 pairs at 3.77 Å, none of the Mn1–Mn3 pairs at 3.79 Å, all of the Mn2–Mn4 pairs at 3.79 Å and none of the Mn2–Mn5 pairs at 3.80 Å", "energy_meV_per_magnetic_atom": 4.4}, {"order": "spins opposed in none of the Mn3–Mn4 pairs at 3.77 Å, none of the Mn1–Mn3 pairs at 3.79 Å, none of the Mn2–Mn4 pairs at 3.79 Å and all of the Mn2–Mn5 pairs at 3.80 Å", "energy_meV_per_magnetic_atom": 9.8}, {"order": "spins opposed in all of the Mn3–Mn4 pairs at 3.77 Å, all of the Mn1–Mn3 pairs at 3.79 Å, all of the Mn2–Mn4 pairs at 3.79 Å and all of the Mn2–Mn5 pairs at 3.80 Å", "energy_meV_per_magnetic_atom": 109}]}, "structure": {"cell": {"a": 7.589, "b": 7.585, "c": 7.655}, "sites": [["Ca", "4i", 0.2305, 0.2432, 0], ["Ca", "4i", 0.2311, 0.2305, 0.4985], ["Mn", "1a", 0, 0, 0.2444], ["Mn", "1a", 0, 0, 0.7469], ["Mn", "1b", 0, 0.5, 0.2547], ["Mn", "1b", 0, 0.5, 0.7616], ["Mn", "1c", 0.5, 0, 0.7299], ["Ti", "1c", 0.5, 0, 0.2223], ["Ti", "1d", 0.5, 0.5, 0.2569], ["Ti", "1d", 0.5, 0.5, 0.7367], ["O", "1a", 0, 0, 0.4944], ["O", "1a", 0, 0, 0.9956], ["O", "1b", 0, 0.5, 0.0139], ["O", "1b", 0, 0.5, 0.5105], ["O", "1c", 0.5, 0, 0.4744], ["O", "1c", 0.5, 0, 0.9722], ["O", "1d", 0.5, 0.5, 0.4915], ["O", "2e", 0.2476, 0, 0.241], ["O", "2e", 0.2498, 0, 0.7293], ["O", "2f", 0.2489, 0.5, 0.2533], ["O", "2f", 0.2866, 0.5, 0.8426], ["O", "2g", 0, 0.249, 0.2551], ["O", "2g", 0, 0.2504, 0.7496], ["O", "2h", 0.5, 0.2468, 0.716], ["O", "2h", 0.5, 0.2614, 0.1837]], "relaxed_in": "r²SCAN+U (U = 1.7 eV on Mn and 1.4 eV on Ti)", "starting_structure": "a calculated one from the Alexandria database"}, "ground_state": {"method": "r²SCAN+U", "program": "dft", "energy_above_hull_meV_per_atom": 83}, "notes_on_the_results": {"notes": ["By their coarse meshes of k-points, the list's energies can be several meV off.", "The pairs that O bridges at over 140° are Mn–O–Mn at 3.77 to 3.88 Å (176 to 180°).", "This is the lowest state found from 48 collinear starts. The list's distances and energies, per Mn, are from rougher runs with fewer k-points, on the structure relaxed from parallel spins. The list leaves out further states, from +12.7 up.", "The electrons with a U may settle in several states, and this is the lowest that a search found in this cell.", "It is a half-metal, with its gap in the minority spin.", "The crystal comes out as a metal with its U, which suits insulators: a U favours moments, and an order of charges or orbitals that would open a gap can be missed."]}}